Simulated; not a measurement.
{"formula": "LaPdPt4", "space_group": "F-43m", "property": "relaxed structure and formation energy", "method": {"name": "r²SCAN", "program": "our DFT code", "known_error": "On alloys and other crystals with few anions or none in our tests, it missed measured formation enthalpies by 0.05 eV per atom and volumes by 1.5% on average. Its competing phases and elements may have used any of our builds. Put on one zero, their energies agreed within 0.13 meV per atom in nine of ten, but about one magnetic run in fifty ended in another state."}, "notes": ["A learned potential took the relaxation's first steps, and DFT finished it. No distortion of lower symmetry was looked for, except any that an order of spins or orbitals brings, so the crystal may be unstable against one.", "The values with spin–orbit coupling rest on a further run, with no atom moved. All the others leave it out. In our tests on six compounds, our DFT code and VASP differed by 0.01 eV per atom on average in the coupling's effect on the formation energy.", "The hull is built from a list of measured and predicted phases of these elements, in the same method. Most of those were relaxed by a learned potential and then loosely by DFT, which in a few left the potential's cell as it was.", "In our tests the cohesive energies of 22 transition metals missed by 0.4 eV per atom on average, and a compound carries its elements' errors in proportion.", "The states at the Fermi level are averaged over about 0.1 eV.", "The formation energy is relative to double hcp La, fcc Pd (ferromagnetic in r²SCAN, unlike the real metal; the moments lower that metal by about 10 meV per Pd atom) and fcc Pt."], "values": {"formation_energy_eV_per_atom": -0.745, "energy_above_hull_meV_per_atom": 61, "cohesive_energy_eV_per_atom": 5.87, "band_gap_eV": 0.0, "states_at_fermi_level_per_eV_per_atom": 0.39, "unenhanced_sommerfeld_coefficient_mJ_per_K2_per_mol_of_atoms": 0.93, "density_g_per_cm3": 15.57, "volume_Å3_per_atom": 18.23, "magnetic_order": "none", "formation_energy_with_spin_orbit_eV_per_atom": -0.723, "band_gap_with_spin_orbit_eV": 0.0, "states_at_fermi_level_with_spin_orbit_per_eV_per_atom": 0.37, "dimensions_of_bonding": 3, "is_polar": false, "nearest_neighbours_Å": {"Pt–Pt": 2.67, "La–Pt": 3.15, "Pd–Pt": 3.15}, "neighbours": {"La": "12 Pt at 3.15 Å and 4 Pd at 3.29 Å", "Pd": "12 Pt at 3.15 Å and 4 La at 3.29 Å", "Pt": "6 Pt (3 at 2.67 and 3 at 2.69 Å), 3 Pd at 3.15 Å and 3 La at 3.15 Å [icosahedron]"}, "lowest_mixture_of_other_formulas": [{"formula": "LaPt5", "space_group": "P6/mmm", "share_of_atoms": 0.5, "formation_energy_eV_per_atom": -0.83, "structure_is_from": "the Materials Project"}, {"formula": "LaPd2Pt3", "space_group": "P6/mmm", "share_of_atoms": 0.5, "formation_energy_eV_per_atom": -0.776, "structure_is_from": "OQMD"}], "energy_above_that_mixture_meV_per_atom": 58}, "structure": {"cell": {"a": 7.591}, "sites": [["La", "4a", 0, 0, 0], ["Pd", "4c", 0.25, 0.25, 0.25], ["Pt", "16e", 0.6245, 0.6245, 0.6245]], "relaxed_in": "r²SCAN", "before_relaxation": {"source": "a calculated one from the Alexandria database", "space_group": "F-43m", "cell": {"a": 7.638}, "sites": [["La", "4a", 0, 0, 0], ["Pd", "4c", 0.25, 0.25, 0.25], ["Pt", "16e", 0.6246, 0.6246, 0.6246]]}}, "notes_on_the_results": {"notes": ["The crystal lies 61 meV per atom above another structure of this formula, one built by analogy with a form of CePdPt₄, in space group P-6m2. That structure has a formation energy of −0.806 eV per atom and 18.6 Å³ per atom, and is listed with 6 atoms in its primitive cell. On its own mesh of k-points, that structure's gap is zero in r²SCAN.", "No lower state came from starting with parallel spins."]}, "run_times": {"relaxation_and_ground_state": ["The learned potential PET-MAD, first guess at the structure, which DFT may not use (6 atoms): 18 s on 4 vCPUs (Intel Xeon).", "Our DFT code, r²SCAN single point, 5 runs (6 atoms): from 6 s (7×7×7 k-mesh, light settings) to 16 s (5×5×5 k-mesh, spin-polarised) on 4 vCPUs (Intel Xeon), summing to 57 s.", "Our DFT code, r²SCAN relaxation (6 atoms, 7×7×7 k-mesh, 5 steps): 15 s on 4 vCPUs (Intel Xeon).", "Our DFT code, r²SCAN single point with band energies (6 atoms, 432 k-points, bands at 72 k-points): 16 s on 4 vCPUs (Intel Xeon).", "Our DFT code, r²SCAN single point with density of states (6 atoms, 6×6×6 k-mesh, 12×12×12 k-mesh for the density of states): 14 s on 4 vCPUs (Intel Xeon).", "Our DFT code, r²SCAN+SOC single point with density of states (6 atoms, 6×6×6 k-mesh, 12×12×12 k-mesh for the density of states): 19 s on 16 vCPUs (Intel Xeon).", "Together these used 13 vCPU-minutes."]}}